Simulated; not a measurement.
{"series": "Ions by the loss of H from CHFX, in the gas", "what_changes": "the ligand X", "about": "These values are gathered from the members' own records, and the series may have further members that aren't given here. A pair of members is compared in the methods that have both. The methods disagree on it if two put it in opposite orders, each by more than any stated margin, and it's otherwise too close to tell if one is within that margin. Signs are counted likewise. A percentage is null where the mean size is within the margin. Agreement between methods doesn't show that they're right.", "quantities": [{"quantity": "the threshold at 0 K of dissociative attachment, with the electron on what is lost, in eV", "methods_and_checks": ["A threshold is the least energy that an electron has to bring for the parts at rest, with no barrier or resonance calculated, and a negative one means that the step gives out energy. Single points in PySCF, in a triple-zeta basis with diffuse functions (quadruple zeta for CCSD(T)), on ωB97X-D3(BJ) structures, with a shared spin–orbit shift and, unless the value is vertical, zero-point energy. A member may never have been made. Each ion has the lowest form that any start reached. Other isomers weren't searched for, and may lie lower. Thresholds of attachment aren't checked against measurements."], "members": [{"member": "e⁻ + CHFCl → CFCl + H⁻ (X = Cl)", "ωB97M-V": 2.39, "PBE0-D3(BJ)": 2.8, "r²SCAN-D4": 2.72, "B2GP-PLYP-D3(BJ)": 2.77, "CCSD(T)": 2.45}, {"member": "e⁻ + CHFBr → CFBr + H⁻ (X = Br)", "ωB97M-V": 2.43, "PBE0-D3(BJ)": 2.8, "r²SCAN-D4": 2.71, "B2GP-PLYP-D3(BJ)": 2.79, "CCSD(T)": 2.48}, {"member": "e⁻ + CHFI → CFI + H⁻ (X = I)", "ωB97M-V": 2.56, "PBE0-D3(BJ)": 2.89, "r²SCAN-D4": 2.77, "B2GP-PLYP-D3(BJ)": 2.88, "CCSD(T)": 2.58}], "agreement": {"margin": 0.05, "all methods": {"on_each_member's_sign": {"agree": 3, "disagree": 0}, "on_each_pair's_order": {"agree": 1, "disagree": 0, "too_close_to_tell": 2}}, "PBE0-D3(BJ) against ωB97M-V": {"on_each_member's_sign": {"agree": 3, "disagree": 0}, "on_each_pair's_order": {"agree": 2, "disagree": 0, "too_close_to_tell": 1}, "mean_difference": 0.37, "mean_absolute_difference_as_percent_of_the_mean_size": 15.0, "mean_absolute_difference_in_changes_between_members_as_percent_of_their_mean_size": 47.1}, "r²SCAN-D4 against ωB97M-V": {"on_each_member's_sign": {"agree": 3, "disagree": 0}, "on_each_pair's_order": {"agree": 1, "disagree": 0, "too_close_to_tell": 2}, "mean_difference": 0.273, "mean_absolute_difference_as_percent_of_the_mean_size": 11.1, "mean_absolute_difference_in_changes_between_members_as_percent_of_their_mean_size": 70.6}, "B2GP-PLYP-D3(BJ) against ωB97M-V": {"on_each_member's_sign": {"agree": 3, "disagree": 0}, "on_each_pair's_order": {"agree": 2, "disagree": 0, "too_close_to_tell": 1}, "mean_difference": 0.353, "mean_absolute_difference_as_percent_of_the_mean_size": 14.4, "mean_absolute_difference_in_changes_between_members_as_percent_of_their_mean_size": 35.3}, "CCSD(T) against ωB97M-V": {"on_each_member's_sign": {"agree": 3, "disagree": 0}, "on_each_pair's_order": {"agree": 2, "disagree": 0, "too_close_to_tell": 1}, "mean_difference": 0.0433, "mean_absolute_difference_as_percent_of_the_mean_size": 1.8, "mean_absolute_difference_in_changes_between_members_as_percent_of_their_mean_size": 23.5}}}, {"quantity": "the threshold at 0 K of dissociative ionisation, in eV", "methods_and_checks": ["A threshold is the least energy that an electron has to bring for the parts at rest, with no barrier or resonance calculated, and a negative one means that the step gives out energy. Single points in PySCF, in a triple-zeta basis with diffuse functions (quadruple zeta for CCSD(T)), on ωB97X-D3(BJ) structures, with a shared spin–orbit shift and, unless the value is vertical, zero-point energy. A member may never have been made. Each ion has the lowest form that any start reached. Other isomers weren't searched for, and may lie lower. The check that follows covers only the members that are marked as within it. On 16 measured thresholds of dissociative ionisation (of halomethanes, three hydrides and three carbonyls), ωB97M-V is off by a mean of 0.25 eV (2.1%), which passes the limit of 3% that was set beforehand, as do its trends."], "members": [{"member": "e⁻ + CHFCl → CFCl⁺ + H + 2 e⁻ (X = Cl)", "ωB97M-V": 13.28, "PBE0-D3(BJ)": 13.28, "r²SCAN-D4": 13.23, "B2GP-PLYP-D3(BJ)": 13.26, "CCSD(T)": 13.33}, {"member": "e⁻ + CHFBr → CFBr⁺ + H + 2 e⁻ (X = Br)", "ωB97M-V": 13.04, "PBE0-D3(BJ)": 13.03, "r²SCAN-D4": 12.98, "B2GP-PLYP-D3(BJ)": 13.0, "CCSD(T)": 13.07}, {"member": "e⁻ + CHFI → CFI⁺ + H + 2 e⁻ (X = I)", "ωB97M-V": 12.65, "PBE0-D3(BJ)": 12.62, "r²SCAN-D4": 12.56, "B2GP-PLYP-D3(BJ)": 12.57, "CCSD(T)": 12.61}], "agreement": {"margin": 0.05, "all methods": {"on_each_member's_sign": {"agree": 3, "disagree": 0}, "on_each_pair's_order": {"agree": 3, "disagree": 0}}, "PBE0-D3(BJ) against ωB97M-V": {"on_each_member's_sign": {"agree": 3, "disagree": 0}, "on_each_pair's_order": {"agree": 3, "disagree": 0}, "mean_difference": -0.0133, "mean_absolute_difference_as_percent_of_the_mean_size": 0.1, "mean_absolute_difference_in_changes_between_members_as_percent_of_their_mean_size": 4.8}, "r²SCAN-D4 against ωB97M-V": {"on_each_member's_sign": {"agree": 3, "disagree": 0}, "on_each_pair's_order": {"agree": 3, "disagree": 0}, "mean_difference": -0.0667, "mean_absolute_difference_as_percent_of_the_mean_size": 0.5, "mean_absolute_difference_in_changes_between_members_as_percent_of_their_mean_size": 6.3}, "B2GP-PLYP-D3(BJ) against ωB97M-V": {"on_each_member's_sign": {"agree": 3, "disagree": 0}, "on_each_pair's_order": {"agree": 3, "disagree": 0}, "mean_difference": -0.0467, "mean_absolute_difference_as_percent_of_the_mean_size": 0.4, "mean_absolute_difference_in_changes_between_members_as_percent_of_their_mean_size": 9.5}, "CCSD(T) against ωB97M-V": {"on_each_member's_sign": {"agree": 3, "disagree": 0}, "on_each_pair's_order": {"agree": 3, "disagree": 0}, "mean_difference": 0.0133, "mean_absolute_difference_as_percent_of_the_mean_size": 0.3, "mean_absolute_difference_in_changes_between_members_as_percent_of_their_mean_size": 14.3}}}, {"quantity": "the threshold at 0 K of dissociative attachment, with the electron on what remains, in eV", "methods_and_checks": ["A threshold is the least energy that an electron has to bring for the parts at rest, with no barrier or resonance calculated, and a negative one means that the step gives out energy. Single points in PySCF, in a triple-zeta basis with diffuse functions (quadruple zeta for CCSD(T)), on ωB97X-D3(BJ) structures, with a shared spin–orbit shift and, unless the value is vertical, zero-point energy. A member may never have been made. Each ion has the lowest form that any start reached. Other isomers weren't searched for, and may lie lower. Thresholds of attachment aren't checked against measurements."], "members": [{"member": "e⁻ + CHFCl → CFCl⁻ + H (X = Cl)", "ωB97M-V": 2.17, "PBE0-D3(BJ)": 2.23, "r²SCAN-D4": 2.15, "B2GP-PLYP-D3(BJ)": 2.18, "CCSD(T)": 2.17}, {"member": "e⁻ + CHFBr → CFBr⁻ + H (X = Br)", "ωB97M-V": 1.94, "PBE0-D3(BJ)": 1.98, "r²SCAN-D4": 1.9, "B2GP-PLYP-D3(BJ)": 1.94, "CCSD(T)": 1.93}, {"member": "e⁻ + CHFI → CFI⁻ + H (X = I)", "ωB97M-V": 1.74, "PBE0-D3(BJ)": 1.78, "r²SCAN-D4": 1.7, "B2GP-PLYP-D3(BJ)": 1.76, "CCSD(T)": 1.76}], "agreement": {"margin": 0.05, "all methods": {"on_each_member's_sign": {"agree": 3, "disagree": 0}, "on_each_pair's_order": {"agree": 3, "disagree": 0}}, "PBE0-D3(BJ) against ωB97M-V": {"on_each_member's_sign": {"agree": 3, "disagree": 0}, "on_each_pair's_order": {"agree": 3, "disagree": 0}, "mean_difference": 0.0467, "mean_absolute_difference_as_percent_of_the_mean_size": 2.4, "mean_absolute_difference_in_changes_between_members_as_percent_of_their_mean_size": 4.7}, "r²SCAN-D4 against ωB97M-V": {"on_each_member's_sign": {"agree": 3, "disagree": 0}, "on_each_pair's_order": {"agree": 3, "disagree": 0}, "mean_difference": -0.0333, "mean_absolute_difference_as_percent_of_the_mean_size": 1.7, "mean_absolute_difference_in_changes_between_members_as_percent_of_their_mean_size": 4.7}, "B2GP-PLYP-D3(BJ) against ωB97M-V": {"on_each_member's_sign": {"agree": 3, "disagree": 0}, "on_each_pair's_order": {"agree": 3, "disagree": 0}, "mean_difference": 0.01, "mean_absolute_difference_as_percent_of_the_mean_size": 0.5, "mean_absolute_difference_in_changes_between_members_as_percent_of_their_mean_size": 4.7}, "CCSD(T) against ωB97M-V": {"on_each_member's_sign": {"agree": 3, "disagree": 0}, "on_each_pair's_order": {"agree": 3, "disagree": 0}, "mean_difference": 0.00333, "mean_absolute_difference_as_percent_of_the_mean_size": 0.5, "mean_absolute_difference_in_changes_between_members_as_percent_of_their_mean_size": 7.0}}}]}